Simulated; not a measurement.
{"formula": "Ta2NiPd6", "space_group": "P4_2/mnm", "property": "plasma frequency and Fermi velocity", "method": {"name": "r²SCAN", "program": "The DFT code and BoltzTraP2 26.3.1", "known_error": "In our tests on 28 metals, its plasma frequencies missed the measured ones by 13% in the median and were mostly too high, most of all in the magnets Fe and FeSn, at 1.7 and 2.6 times the measured."}, "notes": ["BoltzTraP2 interpolated the bands from 215 irreducible k-points. The sums over the Fermi surface are at 300 K, without spin–orbit coupling. The plasma frequency is Drude's, unscreened. All electrons are taken to have one mean free path λ, which isn't calculated. Correlations that make electrons heavier are left out."], "structure": {"cell": {"a": 8.273, "c": 3.885}, "sites": [["Ta", "4f", 0.3338, 0.3338, 0], ["Ni", "2a", 0, 0, 0], ["Pd", "4g", 0.3411, 0.6589, 0], ["Pd", "8i", 0.0024, 0.6757, 0]], "relaxed_in": "r²SCAN", "starting_structure": "a calculated one from the Alexandria database"}, "values": {"plasma_frequency_eV": 3.15, "rms_fermi_velocity_1e5_m_per_s": 3.42, "resistivity_times_mean_free_path_1e-16_ohm_m2": 17.7, "lowest_plasma_frequency_eV": 3.04, "highest_plasma_frequency_eV": 3.35, "resistivity_times_mean_free_path_along_best_axis_1e-16_ohm_m2": 15.5, "resistivity_times_mean_free_path_along_worst_axis_1e-16_ohm_m2": 19.0}, "ground_state": {"method": "r²SCAN", "program": "dft", "energy_above_hull_meV_per_atom": 34, "magnetic_order": "none"}, "notes_on_the_results": {"notes": ["The plasma frequency is 3.04 eV in the ab plane and 3.35 along c, with a root mean square of 3.15. On their own k-mesh, these sums have 0.48 states per eV and atom at the Fermi level.", "The resistivity times λ is 19.0 × 10⁻¹⁶ Ω m² in the ab plane and 15.5 along c, with a harmonic mean of 17.7."]}, "run_times": {"this_property": ["r²SCAN single point with band energies, 5 runs (18 atoms, 160 k-points): from 14 s (bands at 42 k-points) to 87 s (bands at 320 k-points) on 16 vCPUs (Intel Xeon), summing to 3.6 min.", "BoltzTraP2, band interpolation and Boltzmann transport, 3 runs (18 atoms, 8 bands): from 3 s (42 irreducible k-points) to 4 s (96 irreducible k-points) on 4 vCPUs (AMD EPYC), summing to 10 s.", "Together these used 58 vCPU-minutes."]}}